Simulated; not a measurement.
{"formula": "Sc6SeS5", "space_group": "C2/m", "property": "electric field gradients and quadrupole couplings", "method": {"name": "r²SCAN", "program": "dft", "known_error": "In our tests on 74 crystals, 83 quadrupole couplings of various elements lay typically 10% from the measured ones, and within 25% four times in five, though small ones can be far off."}, "notes": ["The gradients are for atoms at rest. Vzz is the tensor's principal value of largest size. A coupling is the size of eQVzz/h, for the isotope's tabulated quadrupole moment Q (Stone, IAEA, INDC(NDS)-0833, 2021). A site's number counts its element's sites in the structure's order."], "caution": "Some of these results are doubtful; see the notes after them.", "structure": {"cell": {"a": 6.432, "b": 11.148, "c": 6.439, "beta": 109.48}, "sites": [["Sc", "4i", 0.2545, 0, 0.735], ["Sc", "8j", 0.2395, 0.3273, 0.7329], ["Se", "2a", 0, 0, 0], ["S", "2d", 0, 0.5, 0.5], ["S", "4g", 0, 0.3331, 0], ["S", "4h", 0, 0.1626, 0.5]], "relaxed_in": "r²SCAN", "starting_structure": "a calculated one from the Alexandria database"}, "values": {"sites": {"Sc1": {"Vzz_1e21_V_per_m2": -0.17, "asymmetry": 0.74, "Vzz_axis": "along its bonds to S and Se", "isotope": "45Sc", "quadrupole_coupling_size_MHz": 0.906, "highest_NQR_line_MHz": 0.183}, "Sc2": {"Vzz_1e21_V_per_m2": -0.21, "asymmetry": 0.45, "Vzz_axis": "along its bonds to S and Se", "isotope": "45Sc", "quadrupole_coupling_size_MHz": 1.12, "highest_NQR_line_MHz": 0.234}, "Se": {"Vzz_1e21_V_per_m2": -0.59, "asymmetry": 0.52}, "S1": {"Vzz_1e21_V_per_m2": -1.11, "asymmetry": 0.97, "isotope": "33S", "quadrupole_coupling_size_MHz": 1.86, "highest_NQR_line_MHz": 1.07}, "S2": {"Vzz_1e21_V_per_m2": 0.63, "asymmetry": 0.1, "isotope": "33S", "quadrupole_coupling_size_MHz": 1.06, "highest_NQR_line_MHz": 0.529}, "S3": {"Vzz_1e21_V_per_m2": 0.69, "asymmetry": 0.23, "isotope": "33S", "quadrupole_coupling_size_MHz": 1.15, "highest_NQR_line_MHz": 0.58}}}, "ground_state": {"method": "r²SCAN", "program": "dft", "energy_above_hull_meV_per_atom": 31, "magnetic_order": "none"}, "notes_on_the_results": {"notes": ["At Sc2, a coarser mesh of k-points changes the gradient by 7%.", "At Se, S1, S2 and S3, a coarser mesh of k-points may change the gradient by up to a quarter, or by 0.04 × 10²¹ V/m² where it is small.", "Where the asymmetry is near 1, Vzz's sign and axis say little."]}, "run_times": {"this_property": ["r²SCAN single point with electric field gradients, 2 runs (12 atoms): 12 s (8×8×8 k-mesh) and 18 s (10×10×10 k-mesh) on 16 vCPUs (AMD EPYC)."]}}